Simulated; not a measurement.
{"formula": "CsK2Ag2Cl7", "space_group": "I4/mmm", "property": "band gap", "method": {"name": "HSE06, without phonons or spin–orbit coupling", "program": "dft", "known_error": "In our tests HSE06 closed several narrow gaps, of up to 0.3 eV, and an optical one of 0.75 eV. A zero can also be false where the real crystal has a lower symmetry."}, "notes": ["The calculation keeps the crystal's symmetry, so it could miss a gap that needs orbitals or charges to order, or atoms to pair."], "caution": "The crystal's structure or ground state is in some doubt; see the notes after the results.", "structure": {"cell": {"a": 5.063, "c": 25.512}, "sites": [["Cs", "2a", 0, 0, 0], ["K", "4e", 0, 0, 0.1807], ["Ag", "4e", 0, 0, 0.4001], ["Cl", "2b", 0, 0, 0.5], ["Cl", "4e", 0, 0, 0.3006], ["Cl", "8g", 0, 0.5, 0.099]], "relaxed_in": "r²SCAN+rVV10", "starting_structure": "a calculated one from the Alexandria database"}, "values": {"band_gap_eV": 0.0}, "ground_state": {"method": "r²SCAN+rVV10", "program": "dft", "energy_above_hull_meV_per_atom": 11, "band_gap_eV": 0.0, "magnetic_order": "none"}, "notes_on_the_results": {"notes": ["The remaining notes are on the crystal's structure and ground state.", "By the formula's charges, there are holes on its Ag or its anions, which r²SCAN+rVV10 may spread too far. So the real crystal may have moments or a gap, as most other salts with such holes do in our calculations."]}, "run_times": {"this_property": ["HSE06 single point with band energies (12 atoms, 64 k-points, bands at 2 k-points): 15 s on 16 vCPUs (AMD EPYC).", "HSE06 single point (12 atoms, 64 k-points): 14 s on 16 vCPUs (AMD EPYC).", "Together these used 7.7 vCPU-minutes."]}}